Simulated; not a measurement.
{"formula": "GdCuAl3", "space_group": "I4mm", "property": "Bader charges", "method": {"name": "r²SCAN, with Bader's analysis of the density", "program": "our DFT code", "known_error": "In our tests on over 100 crystals, our DFT code's and VASP's mean charges of an element differed by 0.01 e in the median, and by about 0.3 e at most, in perchlorates, where our DFT code's match a calculation with all the electrons."}, "notes": ["Sites are numbered by element in the order of the structure's list, and are given only where an element's atoms differ by 0.05 e or more.", "A Bader charge is not an oxidation state: in a salt it's usually smaller, and in an alloy it also counts how the atoms share the space.", "Our own script averages the atoms' charges, and gives any maximum of the density on a bond between two like atoms of a non-metal or metalloid to those atoms.", "Electrons between the atoms, as in an electride, count as an atom's unless the density has a maximum there.", "The remaining notes are on the crystal's structure and ground state.", "r²SCAN can choose the wrong magnetic order in a metal."], "caution": "The crystal's structure or ground state is in some doubt; see the notes after the results.", "values": {"mean_charges_e": {"Gd": 1.45, "Cu": -2.52, "Al": 0.36}, "charges_of_unlike_sites_e": {"Al1": -0.34, "Al2": 0.71}, "mean_basin_volumes_Å3": {"Gd": 18.7, "Cu": 26.2, "Al": 15.5}}, "structure": {"cell": {"a": 4.148, "c": 10.612}, "sites": [["Gd", "2a", 0, 0, 0], ["Cu", "2a", 0, 0, 0.3716], ["Al", "2a", 0, 0, 0.5925], ["Al", "4b", 0, 0.5, 0.2517]], "relaxed_in": "r²SCAN", "starting_structure": "a calculated one from the Materials Project"}, "ground_state": {"method": "r²SCAN", "program": "our DFT code", "energy_above_hull_meV_per_atom": 0, "magnetic_order": "antiferromagnetic", "kind_of_order_is_decided_in_this_method": false}, "notes_on_the_results": {"notes": ["The remaining notes are on the crystal's structure and ground state.", "The magnetic order is undecided, since the lowest states are too close to rank with confidence."]}, "run_times": {"this_property": ["Our DFT code, r²SCAN single point with Bader charges (10 atoms, 576 k-points, spin-polarised): 44 s on 16 vCPUs (AMD EPYC)."]}}